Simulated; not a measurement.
{"formula": "Ca5MnO6", "space_group": "C2/m", "property": "lattice thermal conductivity", "of": {"temperature_K": 600}, "method": {"name": "the phonons' Boltzmann equation with three-phonon, four-phonon and isotope scattering but none by spins, and wave-like tunnelling between branches, on forces from r²SCAN+U", "program": "The DFT code, phono3py 4.13 and FourPhonon 1.3, with our own scripts for the force constants", "known_error": "In our tests near 300 K, some in PBEsol, crystals that were too anharmonic for this method or had imaginary modes came out at 0.3 to 4 times the measured value."}, "notes": ["The crystal is taken as perfectly ordered, and any mixing of its elements on one kind of site, as in a solid solution, would usually lower the conductivity, and greatly if their masses differ widely.", "An element's sites are numbered in the order in which the structure lists them.", "Wavevectors q are in the reciprocal axes of the conventional cell.", "The remaining notes are on the crystal's structure and ground state.", "In our tests on oxides of divalent Mn or Ni, the gap in r²SCAN with a U was mostly too narrow, by up to 1.8 eV.", "r²SCAN+U can choose the wrong magnetic order, or give one to a crystal that really has none."], "caution": "Some of these results are doubtful; see the notes after them.", "values": {"conductivity_W_per_m_K": null}, "structure": {"cell": {"a": 17.358, "b": 3.354, "c": 5.802, "beta": 109.39}, "sites": [["Ca", "2a", 0, 0, 0], ["Ca", "4i", 0.1647, 0, 0.8299], ["Ca", "4i", 0.335, 0, 0.6657], ["Mn", "2d", 0, 0.5, 0.5], ["O", "4i", 0.0793, 0, 0.4197], ["O", "4i", 0.2491, 0, 0.2521], ["O", "4i", 0.418, 0, 0.0893]], "relaxed_in": "r²SCAN+U (U = 1.7 eV on Mn)", "starting_structure": "a calculated one from the Materials Project"}, "ground_state": {"method": "r²SCAN+U", "program": "dft", "energy_above_hull_meV_per_atom": 16, "magnetic_order": "antiferromagnetic"}, "notes_on_the_results": {"notes": ["The conductivity isn't settled, since at 600 K the calculated widths of its phonons are on average 9.5% of their frequencies, and we trust this perturbation theory only up to 8%. The fitted force constants give no imaginary phonon.", "The solution itself came to 2.91 W/(m K), as a mean over directions. That and the figures below may be far off, and count as no values. In our tests, crystals that were too anharmonic mostly came out at 0.4 to 0.9 times their measured conductivities, but CuI at 4 times. The force constants were fitted to the forces in 58 randomly displaced supercells, with Born charges found by perturbation theory with PBEsol+U, on the crystal as relaxed in that, with a U of 3.9 eV on Mn.", "By direction, the solution came to 2.62 W/(m K) along a, 3.33 along b and 2.78 along c.", "The forces are those of the antiferromagnetic state that was calculated, at 0 K. Its spins then have less symmetry than the crystal, so the fit averages the force constants over their domains, and misses the harmonic forces by 0.7%. Heat that the spins carry is left out, and so is their scattering of phonons. That scattering would lower the lattice's part, above all where the spins are disordered. In our test at 300 K, MnF₂, MnO and MnTe, and NiO and Fe₂O₃ with a U, came out at 0.7 to 1.4 times their measured conductivities, but Cr₂O₃ at 3.4 times.", "The heat capacity is 2.98 MJ/(m³ K). In displacements as large as classical thermal motion's, the cubic forces are 20% of the harmonic ones. The strongest bonds set that figure, which says little of a loosely held atom. Over all the modes, most of which carry little heat, the phonons' widths are on average 9.5% of their frequencies. Four-phonon collisions make 27% of the scattering of those that carry the heat.", "Half of the heat is carried by phonons below 106 cm⁻¹, and nine tenths below 344, in a spectrum that reaches 560. Half is carried by free paths of over 3.1 nm, in modes that hold 1.3% of the heat capacity. Half is carried by phonons that are faster than 3.8 km/s, and half by those that live longer than 1.0 ps. These medians follow whichever modes still carry the heat, so more scattering can raise them.", "By frequency, in steps of 50 cm⁻¹ from zero, the shares of the heat are 21, 28, 5, 12, 15, 5, 6, 2 and 4%, with 3% above 450. By branch, counted from the lowest at each wavevector, the first 6 carry 9, 28, 14, 3, 3 and 2%, and the other 30 together 41%.", "These are the 8 modes with the largest shares of the heat on this mesh of 810 wavevectors, each with its number of equivalent wavevectors, its frequency, speed and lifetime, and their joint share: branch 2 at q = (0, 1/15, 0), ×2, 31 cm⁻¹, 4.6 km/s, 43 ps, 5.3%; branch 3 at q = (1/3, 0, 0), ×2, 53 cm⁻¹, 7.7 km/s, 14 ps, 4.7%; branch 2 at q = (1/3, 1/15, −1/9), ×4, 47 cm⁻¹, 4.4 km/s, 18 ps, 3.3%; branch 2 at q = (0, 0, 1/9), ×2, 31 cm⁻¹, 4.5 km/s, 23 ps, 2.6%; branch 3 at q = (1/3, 0, −1/9), ×2, 61 cm⁻¹, 7.7 km/s, 7.2 ps, 2.4%; branch 2 at q = (1/3, 1/15, 0), ×4, 44 cm⁻¹, 4.5 km/s, 11 ps, 2.1%; branch 3 at q = (0, 1/15, 0), ×2, 51 cm⁻¹, 7.5 km/s, 6.4 ps, 2.0%; branch 1 at q = (0, 0, 1/9), ×2, 31 cm⁻¹, 4.5 km/s, 14 ps, 1.5%. The modes nearest Γ also stand for the longer waves that the mesh misses, so their shares, and those of the lowest frequencies, depend on the mesh. The four-phonon rates are sampled at random, so the lifetime and share of a mode that is scattered mostly that way can be far off.", "It would be 32% higher without four-phonon scattering, the same with one isotope of each element, and the same by relaxation times, which treat every collision as resisting the flow. Tunnelling between modes gives 28% of it, or 0.82 W/(m K), which is left out of the shares of the heat above. Our own correction for the longest sound waves, which phono3py's mesh samples poorly, gives 10% of the conductivity. In grains of 100 nm, whose walls scatter every phonon, it is 2.52 W/(m K), or 87% as much. That includes 0.82 W/(m K) of tunnelling, which was calculated again with the walls' scattering added to the modes' widths. Of the heat in those grains, tunnelling aside, half is carried below 179 cm⁻¹ and nine tenths below 383, and the lowest three branches carry 41%. With tunnelling, the conductivity within such a grain is 2.25 W/(m K) along a, 2.86 along b and 2.46 along c. Tunnelling isn't calculated again for the mean values without four-phonon scattering and with one isotope of each element, but is held at 0.82 W/(m K).", "By the fitted force constants, the lowest optical mode at Γ is 98 cm⁻¹, moving the atoms mostly along b, with 80% of its kinetic energy on Mn and 14% on Ca (12% on Ca3); and the lowest mode of the waves that double the cell, at the zone-boundary point q = (1, 0, 0), is 76 cm⁻¹, moving the atoms mostly along b, with 75% of its kinetic energy on Mn and 19% on Ca. A mode can be low because its atoms are heavy, so these shares needn't show which atom is held most loosely.", "At 600 K its phonons are strongly damped. Heat then also shifts their frequencies, which is left out, and can change the value by a third or more. This cell is nearly made up of copies of a smaller one, whose branches it folds together, so tunnelling's share isn't settled. In our test, on structures that a learned potential relaxed and with its forces, practically pure MgO, Si and AlN in cells of 16 to 64 atoms got 11 to 25% less conductivity than in their own cells, and up to 22% of it counted as tunnelling, against under 1%.", "A separate calculation of its harmonic spectrum, by frozen waves, found no imaginary mode at its own wavevectors."]}, "run_times": {"this_property": ["Drawing of randomly displaced supercells: 2 s on 4 vCPUs (Intel Xeon).", "r²SCAN+U single point, 24 runs (spin-polarised): from 13 s to 76 s (both of those: 120 atoms, 2 k-points) on 16 vCPUs, summing to 13 min.", "r²SCAN+U single point, 10 runs (spin-polarised): from 3 s (72 atoms, 4 k-points) to 5 s (120 atoms, 6 k-points) on one H100 GPU, summing to 41 s.", "r²SCAN+U single point, 28 runs (spin-polarised): from 43 s (72 atoms, 4 k-points) to 2.2 min (96 atoms, 4 k-points) on 4 vCPUs, summing to 32 min.", "PBEsol+U single point (24 atoms, 36 k-points, spin-polarised): 15 s on 4 vCPUs (AMD EPYC 9R45).", "PBEsol+U single point (24 atoms, 144 k-points, spin-polarised): 3 s on one H100 GPU.", "PBEsol+U relaxation (24 atoms, 36 k-points, spin-polarised, 5 steps): 18 s on 16 vCPUs (AMD EPYC).", "PBEsol+U single point with band energies, 2 runs (24 atoms, 144 k-points, spin-polarised): 34 s (bands at 60 k-points) and 37 s (bands at 145 k-points) on 16 vCPUs (AMD EPYC).", "PBEsol+U DFPT permittivity and Born charges with their ground state (24 atoms, 36 k-points, further k-points of its own for the field's response, spin-polarised): 6 s on one H100 GPU.", "phono3py and FourPhonon, phonon Boltzmann transport with three-phonon scattering and randomly sampled four-phonon processes, after a fit of force constants to given forces (12 atoms, 810 three-phonon q-points): 7.1 min on 16 vCPUs (AMD EPYC).", "Together these used 7.8 vCPU-hours and 50 s of an H100."]}}